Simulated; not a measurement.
{"formula": "TiPd8In2", "space_group": "C2/m", "property": "optical response and colour of a metal", "method": {"name": "r²SCAN", "program": "dft", "known_error": "In our tests on 21 metals, its reflectance near 633 nm missed the measured one by 4 percentage points in the median, but by 19 to 28 in copper, TiN and AuAl₂, and in an earlier test by 38 in VN."}, "notes": ["The spectrum is that of independent particles, without local fields or spin–orbit coupling. The free electrons' damping isn't calculated, but taken as 0.1 eV. The transitions between bands are smeared by 0.1 eV, and their lifetimes, which would smooth peaks and dips, are left out.", "A reflectance is a flat surface's at normal incidence, and the colour is that of its mirror reflection in daylight. They and ε are means over polarisations. The film is free-standing and has that mean ε, and the sunlight is AM1.5G. The sphere is far smaller than the wavelength, and a value for a range is a mean over photon energy.", "The lowest plasmon is taken as the first energy at which ε₁ rises through zero with an ε₂ under 2, or under 5 if that zero is sharp."], "values": {"unscreened_plasma_energy_of_free_electrons_eV": 3.35, "least_unscreened_plasma_energy_over_polarisations_eV": 3.11, "polarisation_of_plasmon_and_onset": "in the direction in which the crystal conducts best", "lowest_plasmon_eV": null, "interband_onset_eV": null, "reflectance_percent": {"450 nm": 61, "550 nm": 67, "633 nm": 68, "650 nm": 68}, "permittivity_at_633_nm": {"ε1": -12, "ε2": 32}, "interband_ε2": {"0.5 eV": 93, "0.75 eV": 60, "1 eV": 38, "1.25 eV": 34, "1.5 eV": 37, "2 eV": 30, "3 eV": 13, "5 eV": 5.6}, "plasmonic_quality_−ε1/ε2_at_633_nm": 0.37, "colour_CIELAB": {"L*": 85, "a*": -1, "b*": 4, "C*": 4}, "sunlight_absorbed_by_an_opaque_piece_percent": 35, "daylight_through_a_10_nm_film_percent": 16, "width_of_hyperbolic_range_eV": 0.0, "absorption_of_a_small_sphere_in_water_um2_per_um3": {"400 to 700 nm": 13, "700 to 1350 nm": 3.8}, "mean_interband_ε2_from_800_to_2500_nm": 48}, "structure": {"cell": {"a": 14.121, "b": 4.066, "c": 6.336, "beta": 107.51}, "sites": [["Ti", "2a", 0, 0, 0], ["Pd", "4i", 0.0928, 0, 0.4435], ["Pd", "4i", 0.1748, 0, 0.9137], ["Pd", "4i", 0.3642, 0, 0.8234], ["Pd", "4i", 0.4613, 0, 0.2716], ["In", "4i", 0.2813, 0, 0.3462]], "relaxed_in": "r²SCAN", "starting_structure": "a calculated one from the Alexandria database"}, "ground_state": {"method": "r²SCAN", "program": "dft", "energy_above_hull_meV_per_atom": 83, "magnetic_order": "none"}, "notes_on_the_results": {"notes": ["The free electrons' plasma energy is 3.35 eV (3.5 along b, 3.4 at 46° from c and 3.1 at 29° from a). The plasmon is given for light polarised in the direction in which the crystal conducts best. That polarisation's ε₁ first rises through zero at 1.11 eV, but with an ε₂ of 39 that is too damped to count as a plasmon. That polarisation has no plasmon up to 24 eV.", "For light polarised in the direction in which the crystal conducts best, the ε₂ of the transitions between bands is already over 1 at 0.3 eV, the lowest energy that is looked at, so no onset is given.", "At 633 nm, depending on the polarisation, the reflectance runs from 67 to 69%, a contrast of 2 points.", "The absorption of a small sphere of it in water has no strong, clear peak between 0.5 and 5 eV, but rises to 86 μm² per μm³ by 5 eV. The sphere's plasmon needs ε₁ near −3.5 and a small ε₂.", "From 1.05 eV to 1.26 eV, ε₁ is negative for one polarisation and positive for another, and that is the widest of several such stretches. But to count as hyperbolic it has to be larger in size than ε₂ in both, and no such range is 0.05 eV wide. Within that stretch it comes nearest at 1.20 eV, where ε is −4.5 + 27i at 34° from c and 6.1 + 37i at 51° from a."]}, "run_times": {"this_property": ["r²SCAN single point with independent-particle optics (11 atoms, 384 k-points, 191 bands, k·p interpolation between the k-points): 2.2 min on 16 vCPUs (Intel Xeon)."]}}